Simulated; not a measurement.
{"step": "CH3OH* → CH3* + OH*", "covered_by": "hfac*, 2 in the cell, or 1.3 a nm²", "abbreviations": {"hfac": "hexafluoroacetylacetonate, C5HO2F6"}, "face": "Rh(111)", "about": "Part of a network of reactions for the thermal atomic layer deposition of Rh on itself. The slab was cut from the crystal at rev-vdW-DF2's lattice (a = 3.811 Å), and is 6.6 Å thick, with its lowest 50% of atoms held. In rev-vdW-DF2's tests of this slab with Cl, CO and an adatom, a finer k-mesh than the energies' moved an energy of adsorption by up to 0.01 eV (0.6%), a wider cell (where the site was the same) by 0.04 eV (2.1%), and more held layers by 0.06 eV (3.0%), where the percentages are of those energies' mean size. The clean slab has no moment in rev-vdW-DF2, but r²SCAN+rVV10 has a magnetic state that is 3 meV an atom lower, which isn't used.", "method": "Plane-wave PAW DFT in our DFT code. rev-vdW-DF2 made the structures and vibrations, from starts that learned potentials proposed, and r²SCAN+rVV10, optB88-vdW and RPBE are single points on those structures. optB88-vdW is close kin to rev-vdW-DF2, so their agreement shows little. RPBE has no dispersion, so it binds large fragments too weakly, to the slab and to each other. A star marks what is adsorbed. Energies are electronic, with no zero-point energy unless they say so. PET-MAD ran with D3 dispersion. The slab is Rh100, with its lowest 50 atoms held, in a cell of 1.57 nm² by 25 Å, with a dipole correction. Its k-mesh is 2×2 shifted for structures and 3×3 for energies, which are extrapolated from a Gaussian smearing of 0.2 eV. Each energy had a search for lower electronic states. rev-vdW-DF2's also tested for a magnet, and the other methods have spin only where it found one. In a bond or a structure the slab's atoms are marked (s) and the layer's (l), and z is from the slab's highest atom under the layer alone. Atoms count as bonded within 1.22 times the sum of their covalent radii plus 0.1 Å, and hollows of different stacking aren't told apart. Wavenumbers are with the slab held still, so by the reduced mass the stretch of a bond to one of its atoms is too low, by up to about half where that atom is much the lighter. The layer is held still too, so the stretch of a heavy atom's bond to one of its light atoms can be several times too low. The layer's copies are spectators, and whatever the equation names is added to them. Every structure has that same count, which stay whole on the slab but are arranged anew, and its energy is taken against the layer alone, as its own search arranged it, which needn't be the lowest way. What is added can squeeze the spectators into the rest of a small cell, which can cost more than on a wide face at this coverage. Only a metal atom that is added, bare or in a complex, may bond to spectators, and not if one of its ligands is their like. Any other bond to one counts as another species, and so as another step. Whether such a layer would form, or last at a process's temperature, isn't tested here. Each reactant and product is at its lowest found, in a cell of its own with the whole layer.", "the_layer_alone_in_rev-vdW-DF2": {"copies_by_their_bonds": {"C to 1 Rh (×3); O to 1 Rh; O to 2 Rh": 2}}, "search": "The learned potential PET-MAD began 18 scans and 40 guesses with the bonds half made, tried tops in 112 further arrangements of the spectators, and refined the lowest. DFT tried 3 of its lowest paths, and a lower one may exist. Moves between sites, of the spectators too, are taken to be faster than the step.", "known_errors": ["Against 15 barriers of small molecules on Ru, Rh, Ir and NiAl, derived from measurements (three are those of functionals that match molecular beams, one of them RPBE), the mean absolute error was 0.41 eV (46% of the mean size) in rev-vdW-DF2, 0.50 (55%) in r²SCAN+rVV10, 0.35 (39%) in optB88-vdW and 0.16 (18%) in RPBE. On average rev-vdW-DF2 put the 7 from the gas 0.56 eV (77%) too low, the 5 splittings on the surface 0.29 eV (31%) too low and the 3 recombinations 0.28 eV (22%) too high. In rev-vdW-DF2, 29 differences between them of over 0.2 eV (0.87 on average) were 58% off, and 86% had the right sign. So rev-vdW-DF2 missed our pass mark (0.2 eV and 25%, with differences under 50% off and 85% right in sign). RPBE met it. Trends between faces are barely tested. No measured case had a halogen, a precursor or a large ligand, or was on Mo or a silicide.", "That check is of clean faces. Among spectators only two values were checked, water's binding among O on Ru and CO's barrier to burning among O on Rh (with 0.44 of a layer, against the measured 0.5), and the mean absolute error was 0.18 eV (20% of the mean size) in rev-vdW-DF2, 0.33 (37%) in r²SCAN+rVV10, 0.18 (21%) in optB88-vdW and 0.27 (30%) in RPBE. These are too few for a pass.", "A lower arrangement may exist. A fragment that is no step's reactant has seldom had such a start.", "Of 161 random states and tops on covered faces, a search twice as long from another seed found one lower by over 0.1 eV for 29 (18%), by 1.12 eV at most, and only a higher one for 25. It found one for 1 of the 2 that had none.", "In 14 random cases with no spin in the narrower cells, VASP's r²SCAN+rVV10 gave the saddles' heights over their two ends within 0.008 eV of this program's on average (1.0% of their mean size), and 0.04 eV at worst."], "outcome": "The top is a saddle that was converged on DFT's forces, with a negative curvature along its mode. DFT relaxations from its two sides gave the structures before and after it. Those could stop at 0.05 eV/Å, so either may be a shelf and no true minimum.", "top_above_the_reactants_eV": {"covered": {"rev-vdW-DF2": 2.16, "r²SCAN+rVV10": 2.26, "optB88-vdW": 2.16, "RPBE": 2.18, "range": "0.10 eV, 5% of their mean size (0.10 eV without RPBE)"}, "clean": {"rev-vdW-DF2": 1.83, "r²SCAN+rVV10": 1.92, "optB88-vdW": 1.83, "RPBE": 1.99}}, "top_above_the_free_molecule_eV": {"covered": {"rev-vdW-DF2": 1.0, "r²SCAN+rVV10": 0.92, "optB88-vdW": 0.93, "RPBE": 1.83, "range": "0.91 eV, 78% of their mean size (0.08 eV without RPBE)", "signs": "agree"}, "clean": {"rev-vdW-DF2": 1.17, "r²SCAN+rVV10": 1.1, "optB88-vdW": 1.13, "RPBE": 1.96}}, "top_above_the_products_eV": {"covered": {"rev-vdW-DF2": 2.16, "r²SCAN+rVV10": 2.41, "optB88-vdW": 2.03, "RPBE": 1.85, "range": "0.56 eV, 27% of their mean size (0.38 eV without RPBE)"}, "clean": {"rev-vdW-DF2": 2.03, "r²SCAN+rVV10": 2.35, "optB88-vdW": 1.91, "RPBE": 1.76}}, "reaction_energy_eV": {"covered": {"rev-vdW-DF2": 0.01, "r²SCAN+rVV10": -0.15, "optB88-vdW": 0.13, "RPBE": 0.34, "range": "0.49 eV, 311% of their mean size (0.28 eV without RPBE)", "signs": "differ"}, "clean": {"rev-vdW-DF2": -0.21, "r²SCAN+rVV10": -0.43, "optB88-vdW": -0.08, "RPBE": 0.23}}, "rise_of_the_top_from_the_clean_face_eV": {"rev-vdW-DF2": -0.17, "r²SCAN+rVV10": -0.17, "optB88-vdW": -0.2, "RPBE": -0.13, "range": "0.07 eV, 42% of their mean size (0.03 eV without RPBE)", "signs": "agree"}, "rates": {"about": "By transition-state theory, at kT/h over the highest in free energy of the top and the two sides, with no tunnelling, diffusion or count of equivalent paths. Where two fragments meet, a constant is per site, and is to be multiplied by both coverages. The adsorbate's atoms vibrate harmonically on a rigid slab, with imaginary modes and those under 50 cm⁻¹ raised to that, which understates the entropy of what is loosely bound. They leave out the layer's own vibrations and the entropy of its arrangements.", "°C": [200, 300, 400], "forward": {"rev-vdW-DF2_zero_point_change_to_the_top_eV": -0.13, "rev-vdW-DF2_prefactor_over_the_top_at_300_°C_per_s": "1.6e+13", "log10_rate_constant_per_s": {"rev-vdW-DF2": [-8.6, -4.7, -1.9], "r²SCAN+rVV10": [-9.6, -5.5, -2.6], "optB88-vdW": [-8.5, -4.6, -1.9], "RPBE": [-8.7, -4.8, -2.0], "range": [1.1, 0.9, 0.7], "range_without_RPBE": [1.1, 0.9, 0.7]}}, "backward": {"rev-vdW-DF2_zero_point_change_to_the_top_eV": 0.04, "rev-vdW-DF2_prefactor_over_the_top_at_300_°C_per_s": "4.5e+13", "log10_rate_constant_per_s": {"rev-vdW-DF2": [-9.8, -5.7, -2.8], "r²SCAN+rVV10": [-12.5, -7.9, -4.6], "optB88-vdW": [-8.5, -4.5, -1.8], "RPBE": [-6.5, -2.9, -0.4], "range": [6.0, 5.0, 4.2], "range_without_RPBE": [4.0, 3.4, 2.8]}}, "from_the_gas": {"about": "Of an ideal gas that is trapped at every collision, and then either leaves or takes this step, on 15 sites a nm². It assumes a free way to where the path begins, which may be a ready hole in the layer, so the real chance may be orders of magnitude lower.", "collisions_per_site_and_s_at_10_Pa": [14000.0, 13000.0, 12000.0], "log10_chance_per_collision_if_the_way_in_is_free": {"rev-vdW-DF2": [-13.9, -12.0, -10.6], "r²SCAN+rVV10": [-13.1, -11.3, -10.0], "optB88-vdW": [-13.1, -11.3, -10.1], "RPBE": [-22.8, -19.3, -16.8], "range": [9.7, 8.0, 6.8], "range_without_RPBE": [0.8, 0.7, 0.6]}}}, "in_rev-vdW-DF2": {"apart": {"CH3OH*": "O to 1 Rh", "CH3*": "C to 3 Rh", "OH*": "O to 2 Rh"}, "along_the_path": {"before": {"eV_against_the_top_on_the_structures_mesh": -1.78, "parting_C1–O5_Å": 1.45, "bonded": "O to 1 Rh"}, "top": {"eV_against_the_top_on_the_structures_mesh": 0.0, "parting_C1–O5_Å": 1.96, "bonded": "O to 2 Rh"}, "after": {"eV_against_the_top_on_the_structures_mesh": -1.67, "parting_C1–O5_Å": 2.93, "bonded": "C to 2 Rh; H to 1 Rh; O to 2 Rh"}}, "at_the_top": {"bonds_to_the_slab_Å": {"O5–Rh(s)": [2.16, 2.21]}, "own_bonds_Å": {"C1–H2": 1.09, "C1–H3": 1.1, "C1–H4": 1.09, "O5–H6": 0.98}, "bader_charge_e": -0.05, "bader_charges_e": {"C1": 0.03, "H2": 0.09, "H3": 0.08, "H4": 0.08, "O5": -0.91, "H6": 0.58}, "work_function_eV": {"the_layer_alone": 5.93, "with_it": 5.58}, "wavenumbers_cm-1": "559i 86 125 137 187 205 341 666 697 812 923 1121 1350 1370 2930 3088 3162 3483", "to_the_nearest_spectators_Å": ["H6–F(l) 2.01", "O5–O(l) 3.84"], "structure_Å": "C1 0.00 0.00 2.46; H2 0.26 -1.05 2.58; H3 -1.00 0.20 2.06; H4 0.28 0.66 3.28; O5 1.69 0.46 1.58; H6 1.83 1.35 1.96; Rh(s) 0.25 0.48 -0.03; Rh(s) 2.95 0.44 -0.23; F(l) 1.23 3.12 2.72; O(l) 4.38 -2.27 1.80"}}, "notes": ["Some of the clean face's values are from a cell of another width."], "run_times": ["a search for a fragment's layers with the learned potential PET-MAD (184 atoms): 4,902 s on 16 vCPUs (AMD EPYC).", "anneals by molecular dynamics, and relaxations with a learned potential, and not DFT (128 atoms): 99 s on one shared H100.", "relaxations with a learned potential, and not DFT (128 atoms): 2 s on one shared H100.", "rev-vdW-DF2 relaxation of a slab in our DFT code, 4 runs (128 atoms): 282 to 428 s each on 16 vCPUs (AMD EPYC).", "rev-vdW-DF2 single point on a slab in our DFT code, with a search for lower electronic states, 4 runs (128 to 134 atoms): 104 to 2,424 s each on 16 vCPUs (AMD EPYC, Intel Xeon).", "a search for a fragment's poses with the learned potential PET-MAD (106 atoms): 303 s on 16 vCPUs (AMD EPYC).", "a search for a step's saddles with the learned potential PET-MAD, 2 runs (106 to 134 atoms): 2,370 to 4,949 s each on 16 vCPUs (AMD EPYC, Intel Xeon).", "a search for a fragment's poses among spectators with the learned potential PET-MAD (134 atoms): 892 s on 16 vCPUs (Intel Xeon).", "rev-vdW-DF2 search for a saddle and its ends in our DFT code, with the learned potential PET-MAD choosing the steps (134 atoms): 3,344 s on 16 vCPUs (Intel Xeon).", "r²SCAN+rVV10 single point on a slab in our DFT code, with a search for lower electronic states, 2 runs (128 to 134 atoms): 762 to 1,414 s each on 16 vCPUs (Intel Xeon).", "optB88-vdW single point on a slab in our DFT code, with a search for lower electronic states, 2 runs (128 to 134 atoms): 132 to 548 s each on 16 vCPUs (AMD EPYC, Intel Xeon).", "RPBE single point on a slab in our DFT code, with a search for lower electronic states, 2 runs (128 to 134 atoms): 91 to 93 s each on 16 vCPUs (AMD EPYC).", "rev-vdW-DF2 force constants of an adsorbate by finite differences in our DFT code (134 atoms): 1,485 s on 16 vCPUs (AMD EPYC)."]}